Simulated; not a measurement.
{"formula": "NiZnSb", "space_group": "F-43m", "property": "surface energy and work function", "of": {"face": "(1 0 0)", "terminations": ["ZnSb, with Ni at 1.47 Å beneath it as cut", "Ni, with ZnSb at 1.47 Å beneath it as cut"]}, "method": {"name": "r²SCAN on a slab", "program": "dft", "known_error": "In our r²SCAN tests, work functions were 0.2 eV too low on average and up to 0.7 (37 faces of 16 crystals), and five elements' mean surface energies within 21% of measurement; compounds' are untested."}, "notes": ["The slab has no spin, so any moment that Ni would take up at the face is left out.", "The surface stress is rough: in our test on one face of a metal, it went from 0.8 to 1.9 N/m with the mesh and the thickness.", "The cut breaks 11.6 Ni–Sb (2.55 Å), 11.6 Ni–Zn (2.55 Å) and 11.6 Zn–Sb (2.94 Å) bonds per nm², for the two new faces together.", "The slab's two sides differ, so its energy and stress are their means, and any pair of numbers is in the order of the terminations.", "The slab is bare and stoichiometric. A learned potential (PET-OMat) chose its cut and starting positions, from which r²SCAN relaxed it, with its middle held. A reconstruction may have been missed, and no other thickness was tried.", "The values leave out spin–orbit coupling."], "values": {"mean_surface_energy_J_per_m2": 1.31, "work_function_eV": [4.47, 4.09], "mean_tensile_surface_stress_averaged_over_directions_N_per_m": 0.5, "outer_atoms_move_out_from_slab_middle_A": [{"Zn": -0.18, "Sb": 0.1}, {"Ni": -0.21}]}, "structure": {"cell": {"a": 5.882}, "sites": [["Ni", "4a", 0, 0, 0], ["Zn", "4c", 0.25, 0.25, 0.25], ["Sb", "4d", 0.75, 0.75, 0.75]], "relaxed_in": "r²SCAN", "starting_structure": "a calculated one from the Materials Project", "slab": {"atoms": 15, "thickness_A": 14.7, "surface_cell": {"a": 4.16, "b": 4.16, "gamma": 90.0}}}, "ground_state": {"method": "r²SCAN", "program": "dft", "energy_above_hull_meV_per_atom": 0, "magnetic_order": "none"}, "notes_on_the_results": {"notes": ["Another cut of this face gives 1.25 J/m²."]}, "run_times": {"this_property": ["The learned potential PET-OMat, first guess at the structure, which DFT may not use (3 atoms): 13 s on 4 vCPUs (AMD EPYC).", "The learned potential PET-OMat, screening and relaxations of candidate slabs, 3 runs (at most 112 atoms): from 34 s (1 face) to 71 s (7 faces) on 16 vCPUs, summing to 2.6 min.", "r²SCAN relaxation in a fixed cell, 2 runs (cell with vacuum, 4 steps): 52 s (15 atoms, 81 k-points) and 1.9 min (30 atoms, 49 k-points) on 4 vCPUs (Intel Xeon 6975P-C).", "r²SCAN relaxation in a fixed cell, 3 runs (cell with vacuum, 4 steps): from 20 s (15 atoms, 81 k-points) to 1.9 min (48 atoms, 36 k-points) on 16 vCPUs (AMD EPYC), summing to 3.0 min.", "r²SCAN single point, 6 runs: from 28 s (3 atoms, 3,380 k-points) to 2.0 min (30 atoms, 100 k-points, cell with vacuum) on 4 vCPUs, summing to 6.6 min.", "r²SCAN single point, 4 runs: from 17 s (15 atoms, 169 k-points, cell with vacuum) to 3.5 min (48 atoms, 65 k-points, cell with vacuum) on 16 vCPUs (AMD EPYC), summing to 5.2 min.", "Together these used 3.5 vCPU-hours.", "These runs were for 5 cuts of its faces together."]}}